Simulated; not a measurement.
{"formula": "La3Pd7As4", "space_group": "C2/m", "property": "optical response and colour of a metal", "method": {"name": "r²SCAN", "program": "dft", "known_error": "In our tests on 21 metals, its reflectance near 633 nm missed the measured one by 4 percentage points in the median, but by 19 to 28 in copper, TiN and AuAl₂, and in an earlier test by 38 in VN."}, "notes": ["The spectrum is that of independent particles, without local fields or spin–orbit coupling. The free electrons' damping isn't calculated, but taken as 0.1 eV. The transitions between bands are smeared by 0.1 eV, and their lifetimes, which would smooth peaks and dips, are left out.", "A reflectance is a flat surface's at normal incidence, and the colour is that of its mirror reflection in daylight. They and ε are means over polarisations. The film is free-standing and has that mean ε, and the sunlight is AM1.5G. The sphere is far smaller than the wavelength, and a value for a range is a mean over photon energy.", "r²SCAN misplaces the f levels of La, so the transitions from or to them are unreliable.", "The lowest plasmon is taken as the first energy at which ε₁ rises through zero with an ε₂ under 2, or under 5 if that zero is sharp. The strongest peak of energy loss can lie far higher. Over 8 eV ε₁ often grazes zero, so the plasmon can be many eV wide, and another zero could have counted. Its energy hasn't been tested against measurement."], "caution": "The crystal's structure or ground state is in some doubt; see the notes after the results.", "structure": {"cell": {"a": 16.199, "b": 4.242, "c": 9.377, "beta": 121.7}, "sites": [["La", "2a", 0, 0, 0], ["La", "4i", 0.3163, 0, 0.3573], ["Pd", "2c", 0, 0, 0.5], ["Pd", "4i", 0.1129, 0, 0.3576], ["Pd", "4i", 0.2995, 0, 0.9613], ["Pd", "4i", 0.5144, 0, 0.7327], ["As", "4i", 0.1176, 0, 0.8185], ["As", "4i", 0.3437, 0, 0.7325]], "relaxed_in": "r²SCAN", "starting_structure": "a calculated one from the Alexandria database"}, "values": {"unscreened_plasma_energy_of_free_electrons_eV": 2.35, "least_unscreened_plasma_energy_over_polarisations_eV": 1.54, "polarisation_of_plasmon_and_onset": "in the direction in which the crystal conducts best", "lowest_plasmon_eV": 13.1, "interband_onset_eV": null, "reflectance_percent": {"450 nm": 46, "550 nm": 44, "633 nm": 48, "650 nm": 48}, "permittivity_at_633_nm": {"ε1": 4.4, "ε2": 18}, "interband_ε2": {"0.5 eV": 41, "0.75 eV": 27, "1 eV": 25, "1.25 eV": 21, "1.5 eV": 17, "2 eV": 17, "3 eV": 13, "5 eV": 7.7}, "colour_CIELAB": {"L*": 73, "a*": 2, "b*": -1, "C*": 2}, "sunlight_absorbed_by_an_opaque_piece_percent": 51, "daylight_through_a_10_nm_film_percent": 29, "width_of_hyperbolic_range_eV": 0.0, "absorption_of_a_small_sphere_in_water_um2_per_um3": {"400 to 700 nm": 14, "700 to 1350 nm": 5.7}, "mean_interband_ε2_from_800_to_2500_nm": 25}, "ground_state": {"method": "r²SCAN", "program": "dft", "energy_above_hull_meV_per_atom": 18, "magnetic_order": "none"}, "notes_on_the_results": {"notes": ["The free electrons' plasma energy is 2.35 eV (3.0 along b, 2.3 at 15° from a and 1.5 at 47° from c). The plasmon is given for light polarised in the direction in which the crystal conducts best. That polarisation's ε₁ first rises through zero at 0.58 eV, but with an ε₂ of 37 that is too damped to count as a plasmon. The lowest zero that is sharp, or has little loss, is the plasmon at 13.10 eV.", "For light polarised in the direction in which the crystal conducts best, the ε₂ of the transitions between bands is already over 1 at 0.3 eV, the lowest energy that is looked at, so no onset is given. A clear window, in which it stays under 1 just above the plasmon, is looked for only where the plasmon lies under 5 eV.", "At 633 nm, by axis, ε is 2.7 + 19i perpendicular to the bc plane, 3.5 + 18i along b and 6.9 + 16i along c. Depending on the polarisation, the reflectance runs from 41 to 53%, a contrast of 12 points.", "The absorption of a small sphere of it in water has no strong, clear peak between 0.5 and 5 eV, but rises to 59 μm² per μm³ by 5 eV. The sphere's plasmon needs ε₁ near −3.5 and a small ε₂.", "From 4.40 eV to 5.59 eV, ε₁ is negative for one polarisation and positive for another, and that is the widest of several such stretches. But to count as hyperbolic it has to be larger in size than ε₂ in both, and no such range is 0.05 eV wide. Within that stretch it comes nearest at 4.70 eV, where ε is −1.2 + 9.1i at 44° from a and 1.1 + 8.8i along b.", "The remaining notes are on the crystal's structure and ground state.", "The crystal's relaxation moved far from the starting structure."]}, "run_times": {"this_property": ["r²SCAN single point with independent-particle optics (14 atoms, 240 k-points, 261 bands, k·p interpolation between the k-points): 2.1 min on 16 vCPUs (AMD EPYC)."]}}